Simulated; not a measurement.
{"formula": "MgAlSi", "space_group": "Pnma", "property": "electric field gradients and quadrupole couplings", "method": {"name": "r²SCAN", "program": "dft", "known_error": "In our tests on 74 crystals, 83 quadrupole couplings of various elements lay typically 10% from the measured ones, and within 25% four times in five, though small ones can be far off."}, "notes": ["The gradients are for atoms at rest. Vzz is the tensor's principal value of largest size. A coupling is the size of eQVzz/h, for the isotope's tabulated quadrupole moment Q (Stone, IAEA, INDC(NDS)-0833, 2021)."], "caution": "Some of these results are doubtful; see the notes after them.", "structure": {"cell": {"a": 6.566, "b": 3.998, "c": 8.003}, "sites": [["Mg", "4c", 0.038, 0.25, 0.1743], ["Al", "4c", 0.1392, 0.25, 0.5674], ["Si", "4c", 0.2586, 0.25, 0.8783]], "relaxed_in": "r²SCAN", "starting_structure": "a calculated one from the Materials Project"}, "values": {"sites": {"Mg": {"Vzz_1e21_V_per_m2": -0.49, "asymmetry": 0.55, "isotope": "25Mg", "quadrupole_coupling_size_MHz": 2.37, "highest_NQR_line_MHz": 0.675}, "Al": {"Vzz_1e21_V_per_m2": 0.36, "asymmetry": 0.38, "Vzz_axis": "towards a neighbouring Si", "isotope": "27Al", "quadrupole_coupling_size_MHz": 1.27, "highest_NQR_line_MHz": 0.372}, "Si": {"Vzz_1e21_V_per_m2": 1.19, "asymmetry": 0.7}}}, "ground_state": {"method": "r²SCAN", "program": "dft", "energy_above_hull_meV_per_atom": 77, "magnetic_order": "none"}, "notes_on_the_results": {"notes": ["At Al, a coarser mesh of k-points changes the gradient by 7%.", "By Löwdin's projections, Al's p orbital along the axis of Vzz holds 0.77 electrons, and the two across it 0.78 each on average. These counts move charge from anions to cations, so they compare only between sites with like neighbours, and to about 0.03 electron. In our tests an imbalance of under 0.2 electron followed the gradient poorly.", "At Mg and Si, a coarser mesh of k-points may change the gradient by up to a quarter, or by 0.04 × 10²¹ V/m² where it is small."]}, "run_times": {"this_property": ["r²SCAN single point with electric field gradients (12 atoms, 864 k-points): 6 s on 16 vCPUs (AMD EPYC).", "r²SCAN single point with electric field gradients (12 atoms, 420 k-points): 21 s on 4 vCPUs (Intel Xeon).", "r²SCAN single point (12 atoms, 420 k-points): 13 s on 4 vCPUs (AMD EPYC).", "Together these used 3.9 vCPU-minutes."]}}